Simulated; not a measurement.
{"formula": "KTa5O13", "space_group": "Pbcm", "property": "effective masses", "method": {"name": "r²SCAN without spin–orbit coupling or phonons, as the bare bands' conductivity masses, averaged over each edge's carriers at 300 K", "program": "The DFT code and BoltzTraP2 26.3.1"}, "notes": ["A carrier's mass is the harmonic mean over directions.", "The distance to the next band is the least at one k-point, among the states within 0.1 eV of the edge.", "Values are capped at 50 mₑ. A heavier mass is only rough, and the interpolation's noise can make it far too light.", "Coordinates of k are in the reciprocal axes of the conventional cell.", "The remaining notes are on the crystal's structure and ground state.", "In a wide-gap oxide of Ti, V, Nb, Ta, Mo or W, the gap in r²SCAN is typically 0 to 15% below the measured edge of absorption, by our tests."], "caution": "Some of these results are doubtful; see the notes after them.", "values": {"electron_mass_mₑ": 3.3, "electron_masses_by_direction_mₑ": {"along c": 1.9, "along b": 3.3, "along a": 13}, "electron_density_of_states_mass_mₑ": 6.9, "effective_density_of_conduction_states_at_300_K_per_cm3": 4.5e+20, "conduction_bottom_at": "near k = (0.07, 0.37, 0)", "distance_to_the_next_conduction_band_eV": 0.0, "hole_mass_mₑ": 3.5, "hole_masses_by_direction_mₑ": {"along a": 1.5, "along b": 5.3, "along c": "over 50"}, "hole_density_of_states_mass_mₑ": 5.4, "effective_density_of_valence_states_at_300_K_per_cm3": 3.2e+20, "valence_top_at": "Γ", "distance_to_the_next_valence_band_eV": 0.0}, "structure": {"cell": {"a": 5.668, "b": 10.733, "c": 16.846}, "sites": [["K", "4d", 0.2042, 0.1741, 0.25], ["Ta", "4c", 0.3337, 0.25, 0], ["Ta", "8e", 0.1616, 0.5632, 0.0762], ["Ta", "8e", 0.3445, 0.6336, 0.637], ["O", "4d", 0.3672, 0.8461, 0.25], ["O", "8e", 0.0892, 0.5165, 0.6372], ["O", "8e", 0.1289, 0.106, 0.5036], ["O", "8e", 0.1314, 0.7185, 0.1259], ["O", "8e", 0.3621, 0.625, 0.5127], ["O", "8e", 0.4002, 0.2471, 0.1115], ["O", "8e", 0.4089, 0.0041, 0.6355]], "relaxed_in": "r²SCAN", "starting_structure": "a measured one from the Crystallography Open Database"}, "ground_state": {"method": "r²SCAN", "program": "dft", "energy_above_hull_meV_per_atom": 0, "magnetic_order": "none"}, "notes_on_the_results": {"notes": ["Holes, whose edge lies at Γ: 1.54 mₑ along a, 5.33 along b and 140 along c, with a harmonic mean of 3.55. Their density-of-states mass, with all bands and valleys, is 5.42 mₑ. At the edge's own wavevector, the next band lies 0.01 eV lower. Among the states within 0.1 eV of the edge, that vertical distance falls to zero."], "on_the_method": {"known_error": "We have no test on bands as narrow as its electrons' and holes', whose masses depend strongly on the functional, and whose real carriers often hop as small polarons."}}, "run_times": {"this_property": ["r²SCAN single point with band energies, 9 runs (76 atoms, 12 k-points): from 16 s (bands at 1 k-point) to 5.0 min (bands at 235 k-points) on 16 vCPUs, summing to 25 min.", "BoltzTraP2, band interpolation and Boltzmann transport (76 atoms, 24 bands, 584 irreducible k-points): 9 s on 4 vCPUs (AMD EPYC).", "Together these used 6.7 vCPU-hours."]}}